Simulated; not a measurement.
{"material": "amorphous Si₇₀Ba₂₀La₁₀ oxynitride with 16% N", "nominal_atomic_percent": {"Ba": 7.63, "La": 3.82, "N": 9.89, "O": 51.94, "Si": 26.71}, "how_its_cells_were_made": "The learned potential PET-MAD-S 1.6 cooled 6 melts of about 101 atoms (starting temperature 3900 to 4200 K) at 86 to 92 K/ps, with its pressure corrected to DFT's, to 45% of their starting temperature, and then to 300 K in a few ps. VASP, in r²SCAN+rVV10 without spin, then relaxed each glass's atoms and volume at 0 K. Springs kept the hot anions from pairing. So fast a quench leaves more disorder than a real glass has, and the composition may really crystallise or unmix.", "cell": "Number 5 of 6. One cell's values scatter about the glass's.", "atoms_in_the_cell": {"Ba": 7, "La": 4, "N": 10, "O": 52, "Si": 27}, "structure": {"method": "A learned potential's quench, last relaxed in r²SCAN+rVV10 by our DFT code.", "cubic_cell_side_angstrom": 11.336, "positions_angstrom": {"Ba": [[5.57, 6.69, 11.28], [8.57, 0.26, 4.92], [3.0, 1.09, 3.21], [9.57, 4.83, 8.46], [6.29, 10.37, 1.05], [0.46, 10.77, 7.38], [9.29, 7.16, 0.63]], "La": [[5.62, 3.52, 5.34], [0.1, 9.77, 3.48], [5.05, 9.48, 5.49], [1.72, 2.69, 8.66]], "N": [[9.02, 2.7, 10.88], [1.69, 4.21, 10.73], [7.0, 7.87, 2.49], [4.4, 7.29, 3.91], [4.84, 2.45, 7.48], [4.32, 10.91, 7.31], [6.81, 3.25, 1.22], [1.93, 6.46, 5.59], [3.62, 4.69, 5.27], [0.17, 0.57, 4.56]], "O": [[3.85, 6.79, 9.11], [9.13, 7.56, 4.06], [7.87, 3.84, 6.41], [5.15, 1.01, 5.21], [10.97, 5.98, 10.19], [3.86, 9.87, 3.58], [10.19, 0.17, 11.06], [7.37, 8.5, 10.59], [1.18, 6.26, 1.06], [1.93, 8.18, 8.0], [6.34, 7.31, 8.47], [3.09, 2.15, 0.46], [9.32, 2.65, 2.2], [6.53, 3.07, 9.71], [10.65, 4.56, 0.93], [7.33, 9.64, 8.1], [8.61, 6.83, 6.47], [0.11, 2.12, 0.77], [9.32, 5.04, 4.57], [9.04, 7.81, 8.65], [7.76, 5.15, 10.73], [1.16, 3.48, 4.81], [5.89, 11.11, 9.59], [11.07, 7.22, 7.05], [11.29, 8.63, 1.06], [6.81, 0.63, 7.18], [4.88, 3.01, 3.08], [4.25, 4.41, 0.82], [3.53, 0.68, 9.63], [1.47, 4.42, 7.28], [9.05, 9.82, 2.92], [3.96, 3.56, 9.74], [3.8, 11.08, 0.87], [1.06, 1.78, 6.73], [4.54, 8.34, 1.39], [9.71, 9.46, 6.53], [10.06, 2.66, 5.5], [10.74, 1.83, 8.98], [7.32, 0.85, 2.57], [2.1, 8.05, 10.78], [7.73, 2.97, 4.02], [6.85, 6.16, 4.64], [1.23, 9.03, 5.65], [8.42, 0.49, 9.27], [2.13, 8.3, 2.32], [7.18, 9.36, 4.75], [5.43, 4.94, 8.07], [3.86, 9.34, 9.47], [0.81, 11.2, 1.85], [1.44, 0.34, 10.74], [4.54, 7.04, 6.53], [5.8, 5.45, 2.41]], "Si": [[5.25, 3.42, 8.76], [3.0, 0.63, 11.19], [10.13, 3.04, 0.87], [0.52, 5.24, 11.3], [1.95, 4.64, 5.75], [6.02, 6.79, 3.31], [7.5, 3.59, 10.97], [5.02, 6.5, 8.0], [4.37, 10.8, 8.96], [0.32, 2.07, 5.3], [3.71, 8.49, 2.72], [9.62, 7.98, 7.09], [1.34, 7.87, 0.92], [8.81, 3.61, 5.14], [8.04, 8.72, 3.51], [2.83, 8.08, 9.35], [7.15, 11.18, 8.56], [3.16, 3.67, 11.19], [9.62, 1.32, 10.0], [7.52, 8.32, 9.02], [8.47, 6.36, 4.93], [3.62, 6.37, 5.21], [5.38, 3.94, 1.91], [0.25, 0.51, 0.53], [1.22, 7.69, 6.52], [7.72, 2.36, 2.43], [5.17, 0.96, 6.82]]}}, "density": {"method": "The volume that VASP's r²SCAN+rVV10 gave after the learned potential's quench.", "known_error": "It was 4% from the measured density (root mean square) in 45 oxide glasses and dense films.", "g_per_cm3": 3.7}, "thermal_conductivity": {"method": "Calculated by the harmonic theory of Allen and Feldman, in r²SCAN+rVV10 without spin, by our plane-wave PAW DFT code. That relaxed the cell's atoms again at its volume, to 0.003 eV/Å, and found its force constants by perturbation theory, at 500 eV and Γ. They were interpolated to 4×4×4 wavevectors, with the long-ranged forces of the Born charges. A mode's diffusivity sums its couplings to the others by the heat flux, and we gave that sum's delta function a Gaussian's standard deviation of 1.3 meV, which is four spacings of the lower half of the modes. The modes have Bose–Einstein statistics, and the structure is frozen at every temperature. Anharmonicity, the long free paths of sound waves, any electrons' heat and a film's interfaces are left out.", "known_error": "It usually reads low, and it failed its check on films. For about 55 bulk oxide glasses at room temperature, it gave a median 0.8 of the measured value, and 0.65 to 1.1 for eight in ten. About a quarter of those were measured as diffusivities, which we multiplied by our own heat capacities. For 19 oxide and nitride films the median was 0.8 too, but that range was 0.5 to 1.6, and it predicted the changes between one laboratory's films no better than assuming none. In–Zn and In–Ga–Zn oxides read 0.45 to 0.75, and no oxide of Hf or Zr could be checked. Other temperatures are nearly unchecked, and the cold values can be much lower still, as Si₃N₄'s was at 100 K.", "at_300_k_w_per_m_k": 0.672, "along_x_y_and_z_at_300_k_w_per_m_k": [0.787, 0.686, 0.543], "by_temperature_w_per_m_k": {"100 K": 0.351, "150 K": 0.473, "200 K": 0.56, "250 K": 0.623, "300 K": 0.672, "400 K": 0.74, "500 K": 0.784, "600 K": 0.812}}, "dielectric_response": {"method": "Perturbation theory in r²SCAN+rVV10 by our DFT code, on a shifted 2×2×2 mesh, with the ions' part from the harmonic modes at Γ. One soft mode can dominate that part in a cell.", "known_error": "These weren't themselves checked against measurements. In 356 oxide cells both constants were a median 2% above those of a method in VASP, whose static constant erred by about 25% against measured oxides. That one was 1.6 to 1.8 times too high for five of nine films with much La or Zr, and only 0.4 to 0.6 of the four highest measured constants, those of Nb₂O₅, SrTa₂O₆, LaLuO₃ and a bismuth borate.", "electronic_dielectric_constant": 2.95, "static_dielectric_constant": 9.78, "mean_born_charges_e": {"Ba": 2.64, "La": 3.86, "N": -2.25, "O": -1.88, "Si": 3.2}}, "run_times": ["r²SCAN+rVV10 relaxation, perturbation theory with a field and Allen–Feldman sums in our DFT code (100 atoms): 526 s on 16 vCPUs (AMD EPYC)."]}